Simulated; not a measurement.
{"material": "amorphous Al₇₁Nb₂₉ oxide", "nominal_atomic_percent": {"Al": 25.45, "Nb": 10.39, "O": 64.16}, "how_its_cells_were_made": "The learned potential PET-MAD-S 1.6 cooled 6 melts of about 100 atoms (starting temperature 3200 to 3800 K) at 70 to 85 K/ps, with its pressure corrected to DFT's, to 45% of their starting temperature, and then to 300 K in a few ps. VASP, in r²SCAN+rVV10 without spin, then relaxed each glass's atoms and volume at 0 K. Springs kept the hot anions from pairing. So fast a quench leaves more disorder than a real glass has, and the composition may really crystallise or unmix.", "cell": "Number 6 of 6. One cell's values scatter about the glass's.", "atoms_in_the_cell": {"Al": 25, "Nb": 11, "O": 65}, "structure": {"method": "A learned potential's quench, last relaxed in r²SCAN+rVV10 by our DFT code.", "cubic_cell_side_angstrom": 10.706, "positions_angstrom": {"Al": [[3.69, 0.57, 1.67], [6.2, 10.38, 6.73], [3.39, 9.17, 3.09], [7.33, 4.62, 1.69], [7.53, 9.78, 8.94], [8.08, 1.96, 7.89], [8.96, 2.46, 2.07], [4.9, 6.35, 1.0], [0.88, 9.27, 1.16], [8.57, 10.29, 0.7], [9.4, 2.37, 5.09], [5.66, 9.34, 0.69], [6.62, 1.57, 0.16], [6.1, 2.04, 3.01], [9.92, 5.2, 0.98], [0.28, 2.71, 7.51], [2.76, 7.45, 5.77], [0.88, 4.73, 5.18], [10.61, 9.39, 8.94], [4.4, 1.08, 4.84], [2.98, 9.76, 9.66], [9.26, 5.67, 4.0], [3.47, 4.82, 9.3], [8.3, 4.57, 6.47], [9.88, 10.54, 3.39]], "Nb": [[6.83, 9.39, 3.53], [6.24, 7.03, 5.55], [3.86, 4.33, 4.73], [3.54, 1.9, 7.65], [0.52, 6.07, 8.14], [6.1, 4.12, 9.48], [1.7, 3.27, 2.37], [1.35, 10.64, 5.96], [1.91, 6.5, 2.55], [8.32, 6.41, 8.94], [5.04, 7.62, 8.5]], "O": [[7.15, 5.6, 10.26], [0.42, 10.22, 7.52], [2.54, 5.63, 5.3], [5.04, 9.03, 2.41], [4.7, 2.65, 3.96], [0.07, 2.51, 2.1], [4.46, 7.42, 6.44], [3.3, 7.04, 1.48], [1.7, 3.35, 4.29], [6.24, 0.56, 4.03], [8.08, 2.77, 6.25], [5.28, 5.46, 4.94], [5.35, 7.74, 10.54], [2.8, 1.23, 5.84], [0.02, 1.74, 6.03], [9.38, 5.7, 7.38], [5.43, 1.27, 1.54], [2.3, 9.88, 1.9], [7.3, 4.57, 8.0], [1.5, 7.05, 7.0], [3.85, 3.49, 6.35], [5.15, 1.02, 6.47], [3.36, 8.23, 8.82], [6.2, 9.13, 5.5], [5.87, 9.35, 8.14], [0.7, 4.39, 6.93], [6.76, 2.22, 9.09], [7.7, 8.06, 9.41], [1.25, 9.53, 10.13], [6.9, 7.02, 7.31], [4.28, 3.24, 8.93], [8.6, 9.52, 3.97], [4.1, 10.21, 0.22], [9.59, 2.53, 8.47], [0.9, 4.95, 1.53], [1.84, 5.32, 9.26], [7.42, 3.18, 2.89], [6.41, 3.37, 0.47], [3.68, 0.16, 3.55], [2.75, 7.77, 3.93], [0.59, 10.26, 4.33], [4.82, 5.7, 8.46], [6.03, 5.68, 2.06], [3.04, 4.81, 2.81], [8.18, 1.26, 1.04], [10.1, 10.1, 1.67], [0.31, 6.09, 4.1], [2.52, 9.23, 5.97], [7.35, 9.32, 1.6], [4.43, 4.97, 0.02], [3.42, 0.28, 8.5], [1.84, 2.31, 8.15], [9.19, 1.43, 3.64], [7.91, 5.78, 5.21], [8.84, 5.77, 2.32], [9.18, 10.07, 9.74], [6.69, 10.51, 10.33], [6.78, 7.52, 3.81], [10.19, 7.72, 8.59], [9.84, 5.77, 10.01], [2.76, 2.06, 1.5], [7.72, 0.21, 7.52], [9.76, 4.11, 4.85], [0.67, 7.58, 1.64], [8.87, 3.82, 0.92]]}}, "density": {"method": "The volume that VASP's r²SCAN+rVV10 gave after the learned potential's quench.", "known_error": "It was 4% from the measured density (root mean square) in 45 oxide glasses and dense films.", "g_per_cm3": 3.7}, "thermal_conductivity": {"method": "Calculated by the harmonic theory of Allen and Feldman, in r²SCAN+rVV10 without spin, by our plane-wave PAW DFT code. That relaxed the cell's atoms again at its volume, to 0.003 eV/Å, and found its force constants by perturbation theory, at 500 eV and Γ. They were interpolated to 4×4×4 wavevectors, with the long-ranged forces of the Born charges. A mode's diffusivity sums its couplings to the others by the heat flux, and we gave that sum's delta function a Gaussian's standard deviation of 1.4 meV, which is four spacings of the lower half of the modes. The modes have Bose–Einstein statistics, and the structure is frozen at every temperature. Anharmonicity, the long free paths of sound waves, any electrons' heat and a film's interfaces are left out.", "known_error": "It usually reads low, and it failed its check on films. For about 55 bulk oxide glasses at room temperature, it gave a median 0.8 of the measured value, and 0.65 to 1.1 for eight in ten. About a quarter of those were measured as diffusivities, which we multiplied by our own heat capacities. For 19 oxide and nitride films the median was 0.8 too, but that range was 0.5 to 1.6, and it predicted the changes between one laboratory's films no better than assuming none. In–Zn and In–Ga–Zn oxides read 0.45 to 0.75, and no oxide of Hf or Zr could be checked. Other temperatures are nearly unchecked, and the cold values can be much lower still, as Si₃N₄'s was at 100 K.", "at_300_k_w_per_m_k": 1.04, "along_x_y_and_z_at_300_k_w_per_m_k": [1.09, 1.05, 0.977], "by_temperature_w_per_m_k": {"100 K": 0.444, "150 K": 0.662, "200 K": 0.826, "250 K": 0.948, "300 K": 1.04, "400 K": 1.15, "500 K": 1.22, "600 K": 1.27}}, "dielectric_response": {"method": "Perturbation theory in r²SCAN+rVV10 by our DFT code, on a shifted 2×2×2 mesh, with the ions' part from the harmonic modes at Γ. One soft mode can dominate that part in a cell.", "known_error": "These weren't themselves checked against measurements. In 356 oxide cells both constants were a median 2% above those of a method in VASP, whose static constant erred by about 25% against measured oxides. That one was 1.6 to 1.8 times too high for five of nine films with much La or Zr, and only 0.4 to 0.6 of the four highest measured constants, those of Nb₂O₅, SrTa₂O₆, LaLuO₃ and a bismuth borate.", "electronic_dielectric_constant": 3.47, "static_dielectric_constant": 12.7, "mean_born_charges_e": {"Al": 2.99, "Nb": 5.35, "O": -2.06}}, "run_times": ["r²SCAN+rVV10 relaxation, perturbation theory with a field and Allen–Feldman sums in our DFT code (101 atoms): 399 s on 16 vCPUs (AMD EPYC)."]}